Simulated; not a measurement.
{"formula": "ZrTi2Ni4As4", "space_group": "Pm", "property": "band gap", "method": {"name": "HSE06, without phonons or spin–orbit coupling", "program": "dft", "known_error": "In our tests HSE06 closed several narrow gaps, of up to 0.3 eV, and an optical one of 0.75 eV. A zero can also be false where the real crystal has a lower symmetry."}, "structure": {"cell": {"a": 6.22, "b": 3.734, "c": 7.109, "beta": 89.92}, "sites": [["Zr", "1a", 0, 0, 0], ["Ti", "1b", 0.0596, 0.5, 0.3778], ["Ti", "1b", 0.5481, 0.5, 0.504], ["Ni", "1a", 0.3826, 0, 0.2506], ["Ni", "1a", 0.8928, 0, 0.6283], ["Ni", "1b", 0.1497, 0.5, 0.7438], ["Ni", "1b", 0.6725, 0.5, 0.131], ["As", "1a", 0.2766, 0, 0.5785], ["As", "1a", 0.7647, 0, 0.3203], ["As", "1b", 0.3024, 0.5, 0.0635], ["As", "1b", 0.7534, 0.5, 0.8044]], "relaxed_in": "r²SCAN", "starting_structure": "a calculated one from the Open Quantum Materials Database"}, "values": {"band_gap_eV": 0.0}, "ground_state": {"method": "r²SCAN", "program": "dft", "energy_above_hull_meV_per_atom": 14, "band_gap_eV": 0.0, "magnetic_order": "none"}, "notes_on_the_results": {"notes": ["The valence and conduction bands overlap, by at least 0.38 eV."]}, "run_times": {"this_property": ["HSE06 single point with band energies (11 atoms, 96 k-points, bands at 12 k-points): 5.2 min on 16 vCPUs (AMD EPYC)."]}}